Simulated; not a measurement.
{"formula": "GaVO4", "space_group": "C2/m", "property": "point defect", "of": {"defect": "interstitial O"}, "method": {"name": "r²SCAN supercell at one k-point, searched from several starting structures in PBEsol, corrected for its size, and set against HSE06's band edges", "program": "VASP 6.6.1, with our DFT code for the band edges and the permittivity, and pydefect 0.10.1 for the correction"}, "notes": ["Charges from +2 to −2 were calculated, in a supercell of 96 atoms whose images lie 9.8 Å apart. There, at one mean-value k-point, away from Γ, VASP relaxed 13 defect structures with PBEsol, and then, with r²SCAN, the best at each charge that the defect held. A relaxation stops, often at its first step in the second functional, once it is predicted to gain under 4 meV more in the first or 8 meV in the second, and that gain is counted. One that runs out of steps may have up to 50 meV left. The size correction (after Kumagai and Oba) uses a static permittivity of 16 to 75 by axis.", "Each charge's spin was chosen at a k-point that splits degenerate levels, and in PBEsol unless another came close there, so a higher one may be the true one. Only its likeliest places were calculated, so a lower one may have been missed. Only the nearest neighbours are listed, so longer bonds may be left out. In such a compound of V, HSE06's gap may be too wide as well as too narrow, and the levels' depths err with it. The edges' error also passes into the formation energies of charged states, and of those with a shallow or localised carrier.", "The remaining notes are on the crystal's structure and ground state.", "In our tests on thirteen oxides of pentavalent V, the gap in r²SCAN was from 13% narrower than the measured one to 30% wider, and more often wider."], "caution": "Some of these results are doubtful; see the notes after them.", "structure": {"cell": {"a": 12.028, "b": 3.615, "c": 6.548, "beta": 107.58}, "sites": [["Ga", "4i", 0.1991, 0, 0.3076], ["V", "4i", 0.0996, 0, 0.7348], ["O", "4i", 0.0488, 0, 0.3491], ["O", "4i", 0.1366, 0, 0.9978], ["O", "4i", 0.2557, 0, 0.6515], ["O", "4i", 0.3712, 0, 0.3046]], "relaxed_in": "r²SCAN", "starting_structure": "a calculated one from the Alexandria database"}, "values": {"host_band_gap_eV": 3.71, "stable_charges": [2, 1, 0, -2], "transition_levels": [{"charges": "+2/+1", "above_valence_band_eV": 0.98, "below_conduction_band_eV": 2.73}, {"charges": "+1/0", "above_valence_band_eV": 1.6, "below_conduction_band_eV": 2.11}, {"charges": "0/-2", "above_valence_band_eV": 1.95, "below_conduction_band_eV": 1.76}], "formation_energy_with_fermi_level_at_valence_band_top_eV": {"+2": 0.17, "+1": 1.15, "0": 2.75, "-2": 6.64}, "formation_energy_with_fermi_level_in_mid_gap_eV": 2.75, "growth_for_these_energies": {"favours_the_defect": "most", "chemical_potentials_from_elements_at_0_K_eV": {"O": -1.1}, "in_equilibrium_with": ["the phases into which the crystal would decompose, in its place", "O₂ gas at 1000 K and 1 bar"]}, "opposite_growth": {"chemical_potentials_from_elements_at_0_K_eV": {"O": -1.43}, "in_equilibrium_with": ["the phases into which the crystal would decompose, in its place", "solid Ga₂O₃ from the Materials Project", "solid GaV₃O₉ from Alexandria", "solid V₆O₁₃ from the Materials Project"], "adds_to_formation_energy_eV": 0.33}, "unpaired_electrons": {"+2": 0, "+1": 1, "0": 0, "-2": 0}, "capture_of_a_carrier": {"charge_before": 1, "captures": "electron", "zero_phonon_line_eV": 2.11, "relaxation_energy_eV": 1.24, "mean_phonon_energy_meV": 77, "huang_rhys_factor": 16.0, "classical_barrier_to_nonradiative_capture_eV": 0.15, "emission_peak_if_radiative_eV": 0.87, "emission_width_at_300_K_eV": 0.77}}, "ground_state": {"method": "r²SCAN", "program": "our DFT code", "energy_above_hull_meV_per_atom": 24, "magnetic_order": "none"}, "notes_on_the_results": {"notes": ["Aligned by the mean electrostatic potential, HSE06's valence-band top lies 0.69 eV below r²SCAN's, and its conduction-band bottom 0.50 eV above r²SCAN's, whose gap is 2.53 eV with the supercell's settings. Unless it is said below, a deep level stays put while those edges move, so its depth changes by that edge's shift.", "The level (0/−2) takes more than one electron at once (negative U), and there the charge −1 lies 1.38 eV higher.", "At a charge of −2, it has 1 V at 1.61 Å, and one V atom has moved 1.2 Å towards it. At a charge of 0, it has 1 O at 1.44 Å. At a charge of +1, with one unpaired electron and 88% of the atoms' spin on two O, it has 1 O at 1.30 Å. At a charge of +2, it has 2 O at 1.46 Å.", "These energies put the crystal 9 meV per atom above its competing phases of other formulas, which is within the functional's error, so it is taken as level with them, which narrows the chemical potentials' range or fixes them. From its element at 0 K, whatever else that would form, it costs 1.10 eV less.", "At a charge of +1 the defect can capture an electron from the conduction-band bottom, which frees 2.11 eV. The atoms then move, by 2.2 amu^½ Å in mass-weighted distance, and give 1.24 eV to phonons, so the emission peaks at 0.87 eV. Of that relaxation, 0.30 eV is the correction for the cell's size, mostly for the ions' polarisation beyond it. The motion and its forces are only those within the cell. By the forces that set off that motion, the phonons' mean energy is 77 meV, and so the Huang–Rhys factor is 16. That makes the band 0.73 eV wide at half its height in the cold, and 0.77 eV at 300 K. The two states' parabolas cross 0.15 eV up, which is the classical barrier to capture without light. Any error in HSE06's gap passes into these energies. Stiff modes rule the phonons' mean energy, so the Huang–Rhys factor is a lower bound. The electron is taken from its band's edge, though by this method it first traps itself in this crystal, by 0.50 eV, which would lower the zero-phonon line by as much. In our tests in GaN, this method's emission peaks were 0.15 to 0.9 eV too low.", "Not every starting structure settled in the search for a distortion that traps a hole at a charge of −2, so a lower state at a charge of −1 may have been missed.", "These further numbers aren't settled. At a charge of −1 the search for a trapped hole found one that is bound by 0.93 eV, but without the hole that structure relaxes in PBEsol to 1.18 eV below the counted one at −2. The distortion that traps the hole costs 1.31 eV, so that its light would peak at 1.47 eV.", "With the Fermi level at the valence-band top, the formation energy is 6.08 eV at a charge of −1. By these runs that charge is never stable.", "O₂ is taken as no richer than at 1000 K and 1 bar, and all else is at 0 K. With the Fermi level less than 0.39 eV below the conduction-band bottom its energy is below zero, so it would form until it had pushed the Fermi level back.", "The remaining notes are on the crystal's structure and ground state.", "The crystal lies 24 meV per atom above another structure of this formula, one built by analogy with a form of InVO₄, in space group Cmcm."], "on_the_method": {"known_error": "This sort of defect wasn't checked systematically, but donors' levels deeper than 0.1 eV were 0.4 eV from measured ones on average, and anion vacancies' 0.6 eV; formation energies were 0.5 eV off for Schottky and Frenkel pairs, nearly all in halides, and a like calculation of neutral oxygen vacancies was 0.8 eV off."}}, "run_times": {"this_property": ["Our DFT code, r²SCAN single point (12 atoms, 80 k-points): 9 s on 4 vCPUs (Intel Xeon).", "Our DFT code, HSE06 single point with band energies (12 atoms, 80 k-points, bands at 7 k-points): 1.8 min on 16 vCPUs (Intel Xeon).", "Our DFT code, r²SCAN single point with band energies (12 atoms, 196 k-points, bands at 4 k-points): 8 s on 4 vCPUs (Intel Xeon).", "Our DFT code, r²SCAN DFPT Γ-point phonons, permittivity and Born charges with their ground state (12 atoms, 108 k-points, further k-points of its own for the field's response): 27 s on 16 vCPUs (AMD EPYC).", "pydefect, finite-size charge corrections, 24 runs: 2 to 7 s each on 4 vCPUs, summing to 88 s.", "Its runs, timed or not, include those on the perfect crystal, and any on an element, but not those behind its hull of competing phases."]}}